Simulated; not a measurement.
{"formula": "Sr2IrZn3", "space_group": "Fmmm", "property": "optical response and colour of a metal", "method": {"name": "r²SCAN", "program": "dft", "known_error": "In our tests on 21 metals, its reflectance near 633 nm missed the measured one by 4 percentage points in the median, but by 19 to 28 in copper, TiN and AuAl₂, and in an earlier test by 38 in VN."}, "notes": ["The spectrum is that of independent particles, without local fields or spin–orbit coupling. The free electrons' damping isn't calculated, but taken as 0.1 eV. The transitions between bands are smeared by 0.1 eV, and their lifetimes, which would smooth peaks and dips, are left out.", "A reflectance is a flat surface's at normal incidence, and the colour is that of its mirror reflection in daylight. They and ε are means over polarisations. The film is free-standing and has that mean ε, and the sunlight is AM1.5G. The sphere is far smaller than the wavelength, and a value for a range is a mean over photon energy. The dip is the lowest clear local minimum from 390 to 750 nm, and its place is only rough.", "The lowest plasmon is taken as the first energy at which ε₁ rises through zero with an ε₂ under 2, or under 5 if that zero is sharp. The strongest peak of energy loss can lie far higher. Over 8 eV ε₁ often grazes zero, so the plasmon can be many eV wide, and another zero could have counted. Its energy hasn't been tested against measurement."], "values": {"unscreened_plasma_energy_of_free_electrons_eV": 3.95, "least_unscreened_plasma_energy_over_polarisations_eV": 2.41, "polarisation_of_plasmon_and_onset": "along b", "lowest_plasmon_eV": 10.05, "interband_onset_eV": null, "reflectance_percent": {"450 nm": 52, "550 nm": 47, "633 nm": 48, "650 nm": 50}, "permittivity_at_633_nm": {"ε1": -2.0, "ε2": 9.5}, "dip_in_reflectance": {"wavelength_nm": 580, "reflectance_percent": 44}, "interband_ε2": {"0.5 eV": 73, "0.75 eV": 35, "1 eV": 25, "1.25 eV": 15, "1.5 eV": 11, "2 eV": 9.5, "3 eV": 9.4, "5 eV": 2.5}, "plasmonic_quality_−ε1/ε2_at_633_nm": 0.21, "colour_CIELAB": {"L*": 75, "a*": -2, "b*": -4, "C*": 5}, "sunlight_absorbed_by_an_opaque_piece_percent": 39, "daylight_through_a_10_nm_film_percent": 35, "width_of_hyperbolic_range_eV": 0.0, "absorption_of_a_small_sphere_in_water_um2_per_um3": {"400 to 700 nm": 23, "700 to 1350 nm": 8.2}, "mean_interband_ε2_from_800_to_2500_nm": 27}, "structure": {"cell": {"a": 8.727, "b": 8.838, "c": 14.916}, "sites": [["Sr", "8f", 0.25, 0.25, 0.25], ["Sr", "8g", 0.2428, 0, 0], ["Ir", "8i", 0, 0, 0.1616], ["Zn", "8i", 0, 0, 0.3272], ["Zn", "16m", 0, 0.2479, 0.0856]], "relaxed_in": "r²SCAN", "starting_structure": "a calculated one from the Alexandria database"}, "ground_state": {"method": "r²SCAN", "program": "dft", "energy_above_hull_meV_per_atom": 67, "magnetic_order": "none"}, "notes_on_the_results": {"notes": ["The free electrons' plasma energy is 3.95 eV (2.4 along a, 4.7 along b and 4.3 along c). The plasmon is given for light polarised along b, where the crystal conducts best. That polarisation's ε₁ first rises through zero at 5.74 eV, but with an ε₂ of 2.0 that is too damped to count as a plasmon. With such a loss a zero counts only if its width is under a fifth of its energy, and this one's width is 2.41 eV. The lowest zero that is sharp, or has little loss, is the plasmon at 10.05 eV. By axis, the lowest plasmons are: none under 8 eV (a zero at 1.47 eV is too damped) along a, none under 8 eV (a zero at 5.74 eV is too damped) along b and 6.03 eV (a zero at 2.19 eV is too damped) along c.", "Up to 8 eV, the mean ε₂ of the transitions between bands has a local peak of 14 at 2.3 eV. For light polarised along b, the ε₂ of the transitions between bands is already over 1 at 0.3 eV, the lowest energy that is looked at, so no onset is given. A clear window, in which it stays under 1 just above the plasmon, is looked for only where the plasmon lies under 5 eV.", "At 633 nm, by axis, ε is 4.2 + 9.0i along a, −4.9 + 10i along b and −5.2 + 9.3i along c. Depending on the polarisation, it reflects 34% along a, 55% along b and 56% along c, a contrast of 21 points by the unrounded values.", "Between 0.5 and 5 eV, a small sphere of it in water absorbs with its most prominent peak at 4.48 eV, where its cross-section for each volume is 194 μm² per μm³ and ε is −3.7 + 1.7i for the polarisation that absorbs most. The sphere's plasmon needs ε₁ near −3.5 and a small ε₂.", "From 3.37 eV to 6.03 eV, ε₁ is negative for one polarisation and positive for another, and that is the widest of several such stretches. But to count as hyperbolic it has to be larger in size than ε₂ in both, and no such range is 0.05 eV wide. Within that stretch it comes nearest at 5.00 eV, where ε is 1.5 + 4.1i along a, −1.5 + 1.8i along b and −1.7 + 1.5i along c."]}, "run_times": {"this_property": ["r²SCAN single point with independent-particle optics (12 atoms, 200 k-points, 100-point k-mesh for the optics, 186 bands, k·p interpolation between the k-points): 3.2 min on 4 vCPUs (AMD EPYC)."]}}